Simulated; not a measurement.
{"material": "amorphous Ta₀.₈Mg₀.₂O₂.₂ on Si", "family": "amorphous insulators on silicon, germanium and other cubic channels", "design": {"channel": "Si", "host": "Ta", "guest": "Mg", "share": 0.2, "nitrogen": 0}, "what": "one periodic stack of amorphous Ta₀.₈Mg₀.₂O₂.₂ and Si(001), with two interfaces", "formula": "Mg7Ta28O93Si88", "method": "A stack is periodic, with two abrupt interfaces on Si(001), and has no native oxide, interlayer, hydrogen or fixed charge. The insulator has just enough extra anions to take the electrons of the faces' cut bonds. The insulator was melted and quenched between the faces by the learned potential PET-MAD, with every mass set to 25 u, under restraints that keep the channel whole, its back bonds free of anions, the anions apart and the film unpolarised. Then r²SCAN relaxed it for up to about eight steps at one k-point, with the channel's inner planes held, and lined up the two sides by the potentials at their atoms. The insulator's edges are medians over 6 cells of the glass alone, which PET-MAD quenched and r²SCAN relaxed. They are from PBE0 with 1/ε∞ of exact exchange, in one snapshot of PET-MAD's zero-point and 300 K vibrations. The channel's edges are HSE06's at r²SCAN's lattice, with the valence edge raised as spin–orbit coupling raises r²SCAN's. The code is our DFT code, but for the channel's lattice and spin–orbit shift and the glass's ε∞, which are VASP's.", "check_against_measurements": {"summary": "This method failed its check, against internal photoemission from one group on 12 channels and photoemission from seven groups on silicon. Between channels, a change in the insulator's conduction edge over the channel's valence edge was 0.68 eV off (root mean square), where 0.5 was allowed and predicting no change gives 0.70. A change of insulator was 0.69 eV off for electrons, against 0.64, and 0.87 for holes, against 0.92. Without silica, both were about twice as far off as predicting no change. Against internal photoemission, the conduction edges of insulators other than silica lay 0.5 eV too low on silicon, on average, and 0.5 eV too high on germanium. Barriers for holes were 0.7 eV too high on average, and Al₂O₃'s and HfO₂'s on silicon 0.9 to 2.3 eV too high. Nine of the alloy channels weren't compared, SiGe among them. The channel's gap, which the barrier for electrons subtracts, is unchecked, as are the density, the permittivity and the bonds.", "properties": {}}, "caveats": ["The potential feels no long-range field, and it sets where the ions near the interface end up, and so the interface's dipole. Melting eight pairs again in r²SCAN moved their mean barriers by up to 0.7 eV, and the standard errors leave that out.", "A stack has a gap if r²SCAN gives it over 0.3 eV at its one k-point. The others are averaged in, and the mean is unsound if they are the majority.", "By our own rule, a cell is partly crystallised if its cations' strongest Bragg peak is over half a perfect crystal's. Glassy ones have 0.15 to 0.4 of it, and some lie between.", "The hybrid's gaps of these glasses can miss those of real films by about 2 eV either way. Silica's is 9.9 eV against a measured 8.9 (Afanas'ev and Stesmans, 2000)."], "against_photoemission": "This very pair wasn't compared. In the check's Ta₂O₅ on Si, the barrier for holes is 0.53 eV above one group's measured value. This design may miss by another amount.", "this_stack": {"electron_barrier_ev": 0.357, "hole_barrier_ev": 4.437, "r2scan_gap_at_one_k_point_ev": 0.078}, "mean_of_all_stacks": {"electron_barrier_ev": 0.893, "hole_barrier_ev": 3.902, "percent_with_a_gap": 90.0}, "partly_crystallised": false, "strongest_bragg_peak_of_the_cations": 0.255, "mean_atom_of_the_channel_faces": {"bonds_to_insulator_anions": 2.0, "bonds_to_insulator_cations": 0.0, "bonds_along_the_face": 0.0, "share_with_under_four_bonds": 0.0}, "largest_force_left_ev_angstrom": 0.086, "quench_ps": 14.1, "structure_from_learned_potential": {"lattice_angstrom": [[10.88, 0.0, 0.0], [0.0, 10.88, 0.0], [0.0, 0.0, 33.133]], "sites_fractional": [["Si", 0.0278, 0.0221, 0.4121], ["Si", 0.2323, 0.2252, 0.4073], ["Si", 0.0569, 0.5454, 0.4101], ["Si", 0.2542, 0.752, 0.3979], ["Si", 0.4531, 0.9492, 0.418], ["Si", 0.7743, 0.2536, 0.4254], ["Si", 0.5182, 0.5209, 0.4172], ["Si", 0.7271, 0.7231, 0.4126], ["Si", 0.1304, 0.3786, 0.369], ["Si", 0.3778, 0.1105, 0.3715], ["Si", 0.1221, 0.8842, 0.3653], ["Si", 0.3871, 0.6166, 0.367], ["Si", 0.636, 0.3722, 0.3783], ["Si", 0.875, 0.1287, 0.3744], ["Si", 0.6172, 0.8704, 0.374], ["Si", 0.8807, 0.6234, 0.3729], ["Si", 0.9974, 0.2518, 0.33], ["Si", 0.2526, 0.0034, 0.3264], ["Si", 0.9955, 0.7507, 0.3286], ["Si", 0.2542, 0.4983, 0.3272], ["Si", 0.5051, 0.2496, 0.3331], ["Si", 0.7479, 0.0001, 0.3325], ["Si", 0.5042, 0.751, 0.3278], ["Si", 0.7515, 0.4966, 0.3316], ["Si", 0.125, 0.125, 0.2873], ["Si", 0.375, 0.375, 0.2873], ["Si", 0.125, 0.625, 0.2873], ["Si", 0.375, 0.875, 0.2873], ["Si", 0.625, 0.125, 0.2873], ["Si", 0.875, 0.375, 0.2873], ["Si", 0.625, 0.625, 0.2873], ["Si", 0.875, 0.875, 0.2873], ["Si", 0.0, 0.0, 0.2463], ["Si", 0.25, 0.25, 0.2463], ["Si", 0.0, 0.5, 0.2463], ["Si", 0.25, 0.75, 0.2463], ["Si", 0.5, 0.0, 0.2463], ["Si", 0.75, 0.25, 0.2463], ["Si", 0.5, 0.5, 0.2463], ["Si", 0.75, 0.75, 0.2463], ["Si", 0.125, 0.375, 0.2052], ["Si", 0.375, 0.125, 0.2052], ["Si", 0.125, 0.875, 0.2052], ["Si", 0.375, 0.625, 0.2052], ["Si", 0.625, 0.375, 0.2052], ["Si", 0.875, 0.125, 0.2052], ["Si", 0.625, 0.875, 0.2052], ["Si", 0.875, 0.625, 0.2052], ["Si", 0.0, 0.25, 0.1642], ["Si", 0.25, 0.0, 0.1642], ["Si", 0.0, 0.75, 0.1642], ["Si", 0.25, 0.5, 0.1642], ["Si", 0.5, 0.25, 0.1642], ["Si", 0.75, 0.0, 0.1642], ["Si", 0.5, 0.75, 0.1642], ["Si", 0.75, 0.5, 0.1642], ["Si", 0.125, 0.125, 0.1231], ["Si", 0.375, 0.375, 0.1231], ["Si", 0.125, 0.625, 0.1231], ["Si", 0.375, 0.875, 0.1231], ["Si", 0.625, 0.125, 0.1231], ["Si", 0.875, 0.375, 0.1231], ["Si", 0.625, 0.625, 0.1231], ["Si", 0.875, 0.875, 0.1231], ["Si", 0.9953, 0.9988, 0.0832], ["Si", 0.2467, 0.256, 0.0826], ["Si", 0.0001, 0.4957, 0.081], ["Si", 0.2469, 0.75, 0.0841], ["Si", 0.5021, 0.9986, 0.083], ["Si", 0.7524, 0.2495, 0.0825], ["Si", 0.498, 0.5028, 0.081], ["Si", 0.7439, 0.7559, 0.0807], ["Si", 0.1212, 0.3664, 0.0373], ["Si", 0.3766, 0.1295, 0.046], ["Si", 0.1147, 0.8671, 0.0442], ["Si", 0.3666, 0.631, 0.0414], ["Si", 0.6218, 0.3692, 0.0423], ["Si", 0.8768, 0.1228, 0.0412], ["Si", 0.6141, 0.8766, 0.037], ["Si", 0.8734, 0.6282, 0.0432], ["Si", 0.0334, 0.1995, 0.9972], ["Si", 0.244, 0.0018, 0.012], ["Si", 0.0187, 0.7223, 0.0002], ["Si", 0.2285, 0.5187, 0.0008], ["Si", 0.5111, 0.2285, 0.0008], ["Si", 0.7248, 0.0287, 0.0011], ["Si", 0.4406, 0.7932, 0.9996], ["Si", 0.746, 0.5016, 0.0057], ["Ta", 0.1021, 0.3839, 0.6179], ["O", 0.9277, 0.4677, 0.5298], ["Ta", 0.3801, 0.1909, 0.7434], ["O", 0.2829, 0.4409, 0.8791], ["O", 0.6666, 0.0388, 0.6714], ["O", 0.6101, 0.6783, 0.6928], ["Ta", 0.9593, 0.5564, 0.7033], ["Ta", 0.1089, 0.3706, 0.7645], ["O", 0.2966, 0.7299, 0.8419], ["O", 0.6559, 0.455, 0.7429], ["O", 0.7921, 0.9943, 0.9587], ["O", 0.0435, 0.9553, 0.6916], ["O", 0.4988, 0.8916, 0.6705], ["O", 0.954, 0.008, 0.6095], ["O", 0.5315, 0.5143, 0.8191], ["Ta", 0.1585, 0.6859, 0.8094], ["O", 0.9226, 0.67, 0.7488], ["O", 0.1806, 0.0967, 0.5712], ["O", 0.4477, 0.4828, 0.4594], ["O", 0.9988, 0.4863, 0.8916], ["O", 0.5524, 0.7188, 0.8741], ["Ta", 0.5161, 0.1629, 0.8408], ["O", 0.4029, 0.474, 0.5468], ["O", 0.955, 0.4315, 0.7442], ["O", 0.5412, 0.7934, 0.7998], ["O", 0.8987, 0.1248, 0.842], ["O", 0.2934, 0.0943, 0.7111], ["Ta", 0.3484, 0.3747, 0.4933], ["O", 0.6242, 0.6236, 0.4289], ["Ta", 0.5644, 0.0035, 0.6194], ["O", 0.4039, 0.1283, 0.7974], ["Mg", 0.2727, 0.0976, 0.6215], ["O", 0.8478, 0.4394, 0.9745], ["O", 0.8808, 0.3226, 0.4516], ["O", 0.1279, 0.129, 0.4252], ["Ta", 0.4007, 0.4953, 0.6008], ["O", 0.7738, 0.8162, 0.5346], ["O", 0.3403, 0.9039, 0.9896], ["Ta", 0.9005, 0.8492, 0.4916], ["O", 0.1457, 0.1985, 0.6496], ["O", 0.0751, 0.2125, 0.7359], ["O", 0.6787, 0.3291, 0.673], ["O", 0.2304, 0.9054, 0.6341], ["Mg", 0.9862, 0.6229, 0.5554], ["O", 0.1354, 0.7833, 0.7619], ["O", 0.107, 0.2294, 0.8863], ["O", 0.0242, 0.4348, 0.6642], ["O", 0.7163, 0.9795, 0.8021], ["O", 0.9295, 0.9789, 0.5359], ["O", 0.0001, 0.204, 0.5149], ["O", 0.4654, 0.8748, 0.5969], ["O", 0.155, 0.6582, 0.4194], ["O", 0.2863, 0.3845, 0.6219], ["O", 0.6934, 0.0256, 0.5835], ["Ta", 0.3646, 0.8067, 0.6396], ["O", 0.3559, 0.6271, 0.7745], ["O", 0.784, 0.1854, 0.7526], ["O", 0.4432, 0.2534, 0.8799], ["O", 0.0437, 0.4949, 0.4551], ["Ta", 0.3901, 0.3923, 0.9178], ["O", 0.9643, 0.7714, 0.9567], ["O", 0.3426, 0.6544, 0.6114], ["Mg", 0.1258, 0.394, 0.8586], ["O", 0.8816, 0.1711, 0.6801], ["Ta", 0.7118, 0.1846, 0.7], ["Ta", 0.9623, 0.1631, 0.8968], ["O", 0.9459, 0.7675, 0.5948], ["O", 0.4882, 0.9942, 0.4615], ["O", 0.71, 0.7818, 0.9424], ["Ta", 0.4593, 0.6783, 0.8261], ["O", 0.7943, 0.7808, 0.4524], ["O", 0.5439, 0.1972, 0.725], ["O", 0.9829, 0.9539, 0.4535], ["O", 0.122, 0.6197, 0.9885], ["O", 0.5637, 0.0234, 0.865], ["O", 0.5199, 0.498, 0.9125], ["O", 0.645, 0.574, 0.9789], ["O", 0.8228, 0.2862, 0.8953], ["O", 0.1602, 0.5296, 0.7216], ["O", 0.33, 0.7205, 0.6904], ["O", 0.4403, 0.2493, 0.5123], ["O", 0.76, 0.5684, 0.9014], ["Ta", 0.8334, 0.8941, 0.5809], ["O", 0.096, 0.5255, 0.5902], ["Ta", 0.8574, 0.8678, 0.9246], ["O", 0.181, 0.3792, 0.5109], ["O", 0.027, 0.716, 0.84], ["Ta", 0.9874, 0.8234, 0.7323], ["Mg", 0.6477, 0.8733, 0.8447], ["O", 0.9708, 0.2244, 0.9538], ["Ta", 0.0192, 0.1201, 0.5639], ["O", 0.2908, 0.3385, 0.7517], ["Mg", 0.0455, 0.8542, 0.6377], ["Ta", 0.3237, 0.5804, 0.7223], ["Ta", 0.6667, 0.4333, 0.7985], ["Ta", 0.5998, 0.6556, 0.9291], ["O", 0.8008, 0.5458, 0.6817], ["O", 0.9928, 0.2732, 0.5926], ["O", 0.8093, 0.818, 0.8721], ["O", 0.1451, 0.0967, 0.9895], ["Ta", 0.6721, 0.8343, 0.6827], ["O", 0.8053, 0.8605, 0.7156], ["O", 0.5522, 0.496, 0.6289], ["O", 0.0202, 0.7209, 0.6824], ["O", 0.4463, 0.274, 0.9603], ["O", 0.6198, 0.1299, 0.99], ["O", 0.7939, 0.5166, 0.8195], ["O", 0.7244, 0.8339, 0.6301], ["Mg", 0.5467, 0.1383, 0.4835], ["Ta", 0.627, 0.4972, 0.6847], ["O", 0.346, 0.8418, 0.4245], ["O", 0.0041, 0.7325, 0.5079], ["Ta", 0.0456, 0.13, 0.6888], ["O", 0.4497, 0.4834, 0.7012], ["O", 0.0755, 0.2964, 0.8107], ["Ta", 0.0016, 0.3717, 0.4934], ["O", 0.9604, 0.9608, 0.7699], ["O", 0.4507, 0.1239, 0.6207], ["O", 0.2978, 0.2907, 0.4456], ["O", 0.6848, 0.1829, 0.4547], ["O", 0.6433, 0.2693, 0.8194], ["Mg", 0.8687, 0.6467, 0.8543], ["O", 0.1438, 0.5152, 0.8039], ["Ta", 0.8598, 0.4384, 0.9172], ["O", 0.9744, 0.9927, 0.9083], ["O", 0.296, 0.4665, 0.9611], ["O", 0.4666, 0.7328, 0.9554], ["Ta", 0.8471, 0.071, 0.7921]]}, "structure_after_r2scan": {"lattice_angstrom": [[10.88, 0.0, 0.0], [0.0, 10.88, 0.0], [0.0, 0.0, 33.133]], "sites_fractional": [["Si", 0.0285, 0.0216, 0.4091], ["Si", 0.2313, 0.2255, 0.4051], ["Si", 0.0576, 0.547, 0.4081], ["Si", 0.2558, 0.7532, 0.396], ["Si", 0.4544, 0.9503, 0.4152], ["Si", 0.7738, 0.257, 0.4222], ["Si", 0.5191, 0.522, 0.4136], ["Si", 0.7263, 0.724, 0.4103], ["Si", 0.1294, 0.3797, 0.368], ["Si", 0.3788, 0.1124, 0.3706], ["Si", 0.1233, 0.8842, 0.3639], ["Si", 0.3871, 0.6173, 0.3654], ["Si", 0.6373, 0.3738, 0.3768], ["Si", 0.8742, 0.128, 0.3735], ["Si", 0.6177, 0.8718, 0.3727], ["Si", 0.8816, 0.6251, 0.3722], ["Si", 0.9972, 0.2513, 0.3294], ["Si", 0.2536, 0.0045, 0.3258], ["Si", 0.9963, 0.7511, 0.3278], ["Si", 0.2541, 0.4984, 0.3265], ["Si", 0.5059, 0.2504, 0.3322], ["Si", 0.7482, 0.0002, 0.3314], ["Si", 0.5047, 0.7515, 0.327], ["Si", 0.7525, 0.4985, 0.3307], ["Si", 0.125, 0.125, 0.2873], ["Si", 0.375, 0.375, 0.2873], ["Si", 0.125, 0.625, 0.2873], ["Si", 0.375, 0.875, 0.2873], ["Si", 0.625, 0.125, 0.2873], ["Si", 0.875, 0.375, 0.2873], ["Si", 0.625, 0.625, 0.2873], ["Si", 0.875, 0.875, 0.2873], ["Si", 0.0, 0.0, 0.2463], ["Si", 0.25, 0.25, 0.2463], ["Si", 0.0, 0.5, 0.2463], ["Si", 0.25, 0.75, 0.2463], ["Si", 0.5, 0.0, 0.2463], ["Si", 0.75, 0.25, 0.2463], ["Si", 0.5, 0.5, 0.2463], ["Si", 0.75, 0.75, 0.2463], ["Si", 0.125, 0.375, 0.2052], ["Si", 0.375, 0.125, 0.2052], ["Si", 0.125, 0.875, 0.2052], ["Si", 0.375, 0.625, 0.2052], ["Si", 0.625, 0.375, 0.2052], ["Si", 0.875, 0.125, 0.2052], ["Si", 0.625, 0.875, 0.2052], ["Si", 0.875, 0.625, 0.2052], ["Si", 0.0, 0.25, 0.1642], ["Si", 0.25, 0.0, 0.1642], ["Si", 0.0, 0.75, 0.1642], ["Si", 0.25, 0.5, 0.1642], ["Si", 0.5, 0.25, 0.1642], ["Si", 0.75, 0.0, 0.1642], ["Si", 0.5, 0.75, 0.1642], ["Si", 0.75, 0.5, 0.1642], ["Si", 0.125, 0.125, 0.1231], ["Si", 0.375, 0.375, 0.1231], ["Si", 0.125, 0.625, 0.1231], ["Si", 0.375, 0.875, 0.1231], ["Si", 0.625, 0.125, 0.1231], ["Si", 0.875, 0.375, 0.1231], ["Si", 0.625, 0.625, 0.1231], ["Si", 0.875, 0.875, 0.1231], ["Si", 0.9944, 0.9997, 0.0822], ["Si", 0.2477, 0.255, 0.0822], ["Si", 0.9996, 0.4956, 0.0803], ["Si", 0.2483, 0.7496, 0.0835], ["Si", 0.5013, 0.9999, 0.0826], ["Si", 0.7542, 0.2481, 0.082], ["Si", 0.4977, 0.5041, 0.081], ["Si", 0.7432, 0.7567, 0.0803], ["Si", 0.1254, 0.368, 0.0361], ["Si", 0.3756, 0.1287, 0.0446], ["Si", 0.1171, 0.8691, 0.0437], ["Si", 0.3704, 0.6337, 0.0396], ["Si", 0.6211, 0.3684, 0.043], ["Si", 0.8784, 0.1246, 0.0381], ["Si", 0.6147, 0.8806, 0.0357], ["Si", 0.87, 0.6278, 0.0418], ["Si", 0.0383, 0.2046, 0.9951], ["Si", 0.2438, 0.0023, 0.0093], ["Si", 0.0223, 0.7211, 0.0017], ["Si", 0.2322, 0.5217, 0.9997], ["Si", 0.512, 0.2304, 0.001], ["Si", 0.7228, 0.0328, 0.9984], ["Si", 0.4428, 0.7985, 0.9978], ["Si", 0.7436, 0.4967, 0.0049], ["Ta", 0.1278, 0.3842, 0.6111], ["O", 0.9285, 0.4646, 0.5277], ["Ta", 0.4172, 0.2101, 0.7471], ["O", 0.2825, 0.3946, 0.8779], ["O", 0.6823, 0.0375, 0.6713], ["O", 0.644, 0.6746, 0.6911], ["Ta", 0.9866, 0.5555, 0.6972], ["Ta", 0.1226, 0.3682, 0.7592], ["O", 0.319, 0.7135, 0.8416], ["O", 0.7019, 0.458, 0.7379], ["O", 0.786, 0.9963, 0.9547], ["O", 0.0727, 0.9519, 0.6877], ["O", 0.5199, 0.883, 0.6701], ["O", 0.9798, 0.0044, 0.6059], ["O", 0.5695, 0.5252, 0.8117], ["Ta", 0.1837, 0.6737, 0.8075], ["O", 0.945, 0.6675, 0.742], ["O", 0.1989, 0.0809, 0.5601], ["O", 0.4479, 0.4811, 0.4554], ["O", 0.9987, 0.4781, 0.8886], ["O", 0.5835, 0.7282, 0.8714], ["Ta", 0.5668, 0.1853, 0.8435], ["O", 0.423, 0.4749, 0.5426], ["O", 0.9718, 0.4278, 0.7379], ["O", 0.5493, 0.8001, 0.7979], ["O", 0.9026, 0.1052, 0.8414], ["O", 0.3345, 0.0948, 0.7231], ["Ta", 0.3505, 0.3757, 0.4905], ["O", 0.6235, 0.6247, 0.4263], ["Ta", 0.583, 0.9962, 0.6191], ["O", 0.4456, 0.1665, 0.8021], ["Mg", 0.2906, 0.0764, 0.61], ["O", 0.8453, 0.4316, 0.9744], ["O", 0.8823, 0.3244, 0.4491], ["O", 0.1273, 0.1288, 0.4226], ["Ta", 0.4278, 0.4949, 0.5963], ["O", 0.7852, 0.8155, 0.5347], ["O", 0.3402, 0.9058, 0.9857], ["Ta", 0.903, 0.8467, 0.4885], ["O", 0.1747, 0.1789, 0.6424], ["O", 0.1086, 0.2181, 0.7257], ["O", 0.7064, 0.325, 0.6688], ["O", 0.2558, 0.8944, 0.6307], ["Mg", 0.9951, 0.6208, 0.5506], ["O", 0.1585, 0.7737, 0.7604], ["O", 0.1048, 0.2119, 0.879], ["O", 0.0556, 0.4307, 0.6588], ["O", 0.7543, 0.9473, 0.794], ["O", 0.9385, 0.9768, 0.533], ["O", 0.0111, 0.2004, 0.5097], ["O", 0.4928, 0.8624, 0.597], ["O", 0.1564, 0.6588, 0.4172], ["O", 0.3086, 0.3876, 0.6171], ["O", 0.7128, 0.022, 0.5839], ["Ta", 0.3886, 0.7937, 0.6396], ["O", 0.3743, 0.6206, 0.7726], ["O", 0.8147, 0.1705, 0.7493], ["O", 0.5, 0.2723, 0.8842], ["O", 0.0459, 0.4981, 0.4538], ["Ta", 0.3944, 0.3966, 0.9177], ["O", 0.9721, 0.7723, 0.9576], ["O", 0.3664, 0.6525, 0.6059], ["Mg", 0.1228, 0.3779, 0.8546], ["O", 0.9035, 0.1684, 0.674], ["Ta", 0.7369, 0.183, 0.6979], ["Ta", 0.9646, 0.1519, 0.896], ["O", 0.9645, 0.7636, 0.5919], ["O", 0.4927, 0.9929, 0.4589], ["O", 0.7237, 0.7689, 0.943], ["Ta", 0.4861, 0.6783, 0.8261], ["O", 0.7906, 0.7811, 0.4511], ["O", 0.5761, 0.2059, 0.7246], ["O", 0.9838, 0.9516, 0.4506], ["O", 0.1225, 0.6189, 0.9874], ["O", 0.6175, 0.0364, 0.8601], ["O", 0.4977, 0.5252, 0.9029], ["O", 0.6391, 0.5564, 0.9749], ["O", 0.8215, 0.2729, 0.8933], ["O", 0.1761, 0.5277, 0.7188], ["O", 0.3575, 0.6906, 0.6869], ["O", 0.4387, 0.2485, 0.5099], ["O", 0.7609, 0.546, 0.9014], ["Ta", 0.8517, 0.8919, 0.58], ["O", 0.111, 0.5246, 0.584], ["Ta", 0.8643, 0.8646, 0.926], ["O", 0.1844, 0.3838, 0.5096], ["O", 0.0535, 0.7057, 0.8381], ["Ta", 0.0168, 0.8206, 0.729], ["Mg", 0.6759, 0.8725, 0.842], ["O", 0.9822, 0.2393, 0.95], ["Ta", 0.0381, 0.1145, 0.5575], ["O", 0.3141, 0.3578, 0.7474], ["Mg", 0.0716, 0.8483, 0.6336], ["Ta", 0.3479, 0.5543, 0.7226], ["Ta", 0.71, 0.4457, 0.7941], ["Ta", 0.605, 0.6523, 0.9282], ["O", 0.8326, 0.5432, 0.6724], ["O", 0.0221, 0.2673, 0.5875], ["O", 0.8329, 0.8093, 0.8731], ["O", 0.1467, 0.0987, 0.9857], ["Ta", 0.697, 0.8342, 0.6832], ["O", 0.8382, 0.8641, 0.7124], ["O", 0.5787, 0.4979, 0.6257], ["O", 0.0514, 0.7186, 0.678], ["O", 0.4455, 0.2862, 0.9616], ["O", 0.6187, 0.1343, 0.9857], ["O", 0.8337, 0.5301, 0.816], ["O", 0.7476, 0.8334, 0.6303], ["Mg", 0.5437, 0.1417, 0.4793], ["Ta", 0.6576, 0.4941, 0.6804], ["O", 0.3468, 0.8438, 0.4221], ["O", 0.008, 0.7294, 0.503], ["Ta", 0.0671, 0.1253, 0.6815], ["O", 0.4866, 0.4719, 0.7006], ["O", 0.0742, 0.2878, 0.8032], ["Ta", 0.0031, 0.3724, 0.4903], ["O", 0.9998, 0.9608, 0.7662], ["O", 0.4658, 0.1122, 0.6153], ["O", 0.2956, 0.2903, 0.4439], ["O", 0.6839, 0.1893, 0.4524], ["O", 0.6877, 0.2838, 0.8158], ["Mg", 0.9012, 0.6341, 0.8599], ["O", 0.1612, 0.5029, 0.8015], ["Ta", 0.8656, 0.4205, 0.9177], ["O", 0.9872, 0.9879, 0.9105], ["O", 0.2948, 0.479, 0.9573], ["O", 0.4776, 0.74, 0.9533], ["Ta", 0.8745, 0.0556, 0.7892]]}, "definitions": "The barrier for holes is the channel's valence edge less the insulator's, and that for electrons is the insulator's conduction edge less the channel's. By our own rule, the glass's valence edge passes over one filled level for every 20 anions, which in oxides usually puts it 0.2 to 0.7 eV under the highest, and with nitrogen can put it further. Its conduction edge passes over up to as many empty levels that are spread over fewer than ten atoms.", "run_times": ["r²SCAN and HSE06 on the channel's crystal in our DFT code (8 atoms): 26 s on 16 vCPUs (Intel Xeon).", "melt, quench and vibrations of the glass with PET-MAD, 6 runs (96 atoms): 1,979 to 2,067 s each on 4 vCPUs (AMD EPYC).", "r²SCAN relaxation of the glass in our DFT code, 6 runs (96 atoms): 147 to 316 s each on 16 vCPUs (AMD EPYC).", "levels of the glass in our DFT code, once with HSE06 and twice with dielectric-dependent PBE0, 6 runs (96 atoms): 260 to 437 s each on 16 vCPUs (AMD EPYC, Intel Xeon).", "melt and quench of the insulator on the channel with PET-MAD, 10 runs (216 atoms): 671 to 1,313 s each on 16 vCPUs (AMD EPYC).", "r²SCAN relaxation of the stack in our DFT code, 10 runs (216 atoms): 101 to 351 s each on 16 vCPUs (AMD EPYC, Intel Xeon)."]}